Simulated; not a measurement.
{"formula": "SrIn3", "space_group": "Cmcm", "property": "orbital make-up of the electronic states", "method": {"name": "r²SCAN, with Löwdin's projections of the states", "program": "our DFT code", "known_error": "In our tests on 61 crystals, our DFT code and VASP agreed within 0.05 eV on a centre and 1 point on a share nine times in ten, but another choice of orbitals often changes a share by 10 to 60% of itself, and typically moves a centre by 0.1 eV, or by 0.3 for an early metal's d and 0.7 for a metal's p."}, "notes": ["Our DFT code projects the states on free atoms' orbitals, made orthogonal by Löwdin's method, and our own script averages over energy, so counts and shares are approximate.", "A shell's centre is the mean energy of the middle 80% of its filled states, over all its element's atoms, and its marks are the means around their 10% and 90% points. Its count includes its share of the bonds, so a formally empty shell has one too.", "Energies are from the Fermi level, and states are counted down to −17 eV. A shell may have gaps between its marks, so its centre is a mean and needn't be a level. Weight in a distant band can pull a mark far out, and the centre too.", "Densities of states are of both spins, and are converged to about 5%, except beside narrow peaks and in dips. Those at the Fermi level are averaged over about 0.1 eV, so beside a steep edge they take in its tail.", "The rest of the states lies in shells that aren't named, such as most elements' outer s, or in no orbital, as between the atoms. Most metals' empty p shells aren't projected on, so their neighbours' counts and shares take in part of that weight.", "The empty d shell of Sr is projected on for the shares, and not for the counts.", "The d shell of Sr is wide enough to take in part of the neighbours' states, so its weight at the Fermi level can be too high.", "These states are calculated without spin–orbit coupling, which would split In 5p."], "caution": "The crystal's structure or ground state is in some doubt; see the notes after the results.", "structure": {"cell": {"a": 4.871, "b": 12.247, "c": 7.764}, "sites": [["Sr", "4c", 0, 0.0828, 0.25], ["In", "4c", 0, 0.7942, 0.25], ["In", "8f", 0, 0.3792, 0.0507]], "relaxed_in": "r²SCAN", "starting_structure": "a calculated one from the Alexandria database"}, "values": {"filled_shells": {"In 5s": {"electrons_per_atom": 1.2, "centre_eV": -5.59, "lower_mark_eV": -8.3, "upper_mark_eV": -1.7}, "In 5p": {"electrons_per_atom": 2.2, "centre_eV": -2.89, "lower_mark_eV": -6.9, "upper_mark_eV": -0.7}}, "states_at_the_fermi_level_per_eV_per_atom": 0.34, "mean_states_per_eV_per_atom_in_ranges_from_the_fermi_level": {"−1.5 to 0 eV": 0.36, "−0.3 to 0 eV": 0.34, "0 to 0.3 eV": 0.43, "0 to 1.5 eV": 0.52}, "shares_at_the_fermi_level_percent": {"In 5p": 53, "Sr 4d": 26, "In 5s": 16, "the rest": 5}, "states_at_the_fermi_level_per_eV_per_atom_of_its_element": {"Sr 4d": 0.35, "In 5s": 0.073, "In 5p": 0.24}}, "ground_state": {"method": "r²SCAN", "program": "our DFT code", "energy_above_hull_meV_per_atom": 47, "magnetic_order": "none"}, "notes_on_the_results": {"notes": ["Within 1.5 eV of the Fermi level the density of states, per eV and atom and averaged over about 0.1 eV, is highest (0.68) at +0.75 eV. Within 1.5 eV of the Fermi level it is lowest (0.31) at −0.05 eV.", "The remaining notes are on the crystal's structure and ground state.", "Another structure of this formula, one from Alexandria in space group Cmcm too but with its atoms arranged differently, lies 8 meV per atom below the crystal."]}, "run_times": {"this_property": ["Our DFT code, r²SCAN single point with density of states, 2 runs (8 atoms, 320 k-points, 2,025-point k-mesh for the density of states): 18 to 45 s each on 16 vCPUs.", "Of these, the runs added for the analysis of the shells (methods run: r²SCAN) used 4.8 vCPU-minutes.", "Of these, the runs added for the analysis of the Fermi level (methods run: r²SCAN) used 12 vCPU-minutes.", "A calculation may also rest on runs that weren't added for it."]}}